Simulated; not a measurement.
{"formula": "Sr3Au2Al9", "space_group": "Immm", "property": "Bader charges", "method": {"name": "r²SCAN, with Bader's analysis of the density", "program": "our DFT code", "known_error": "In our tests on over 100 crystals, our DFT code's and VASP's mean charges of an element differed by 0.01 e in the median, and by about 0.3 e at most, in perchlorates, where our DFT code's match a calculation with all the electrons."}, "notes": ["Sites are numbered by element in the order of the structure's list, and are given only where an element's atoms differ by 0.05 e or more.", "A Bader charge is not an oxidation state: in a salt it's usually smaller, and in an alloy it also counts how the atoms share the space.", "Our own script averages the atoms' charges, and gives any maximum of the density on a bond between two like atoms of a non-metal or metalloid to those atoms.", "Electrons between the atoms, as in an electride, count as an atom's unless the density has a maximum there.", "The values leave out spin–orbit coupling."], "values": {"mean_charges_e": {"Sr": 1.28, "Au": -2.49, "Al": 0.13}, "charges_of_unlike_sites_e": {"Al1": -0.16, "Al2": 0.3, "Al3": 0.03}, "mean_basin_volumes_Å3": {"Sr": 18.6, "Au": 33.3, "Al": 19.7}}, "structure": {"cell": {"a": 4.475, "b": 10.411, "c": 12.872}, "sites": [["Sr", "2a", 0, 0, 0], ["Sr", "4i", 0, 0, 0.3121], ["Au", "4h", 0, 0.2252, 0.5], ["Al", "2d", 0.5, 0, 0.5], ["Al", "8l", 0, 0.2806, 0.1255], ["Al", "8l", 0, 0.3641, 0.3321]], "relaxed_in": "r²SCAN", "starting_structure": "a calculated one from the Alexandria database"}, "ground_state": {"method": "r²SCAN", "program": "our DFT code", "energy_above_hull_meV_per_atom": 104, "magnetic_order": "none"}, "run_times": {"this_property": ["Our DFT code, r²SCAN single point with Bader charges (14 atoms, 288 k-points): 8 s on 16 vCPUs (Intel Xeon)."]}}